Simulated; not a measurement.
{"formula": "TlMnO3", "space_group": "C2/c", "property": "band gap", "method": {"name": "HSE06, without phonons or spin–orbit coupling, but for the values that name the coupling", "program": "dft", "known_error": "In our tests on 44 magnetic insulators of 3d metals, HSE06 missed the measured gap, mostly an edge of absorption, by 0.7 eV on average, and was usually too wide."}, "notes": ["Whether the gap is direct is judged in the zone of the magnetic cell, which is twice as large as the crystal's primitive cell and folds its bands.", "HSE06 can hold up moments and open a false gap in a compound that is really a metal, as many with one d electron or a mixed valence are.", "That is with the moments along c, and is only an estimate, since a magnet's band edges may be other states in the two methods.", "The remaining notes are on the crystal's structure and ground state.", "Another structure of this formula, one from the Materials Project in space group P6_3cm, lies 18 meV per atom below the crystal.", "r²SCAN+U can choose the wrong magnetic order, or give one to a crystal that really has none.", "With a U, an order of the d orbitals can distort a crystal far more than it really does."], "caution": "The crystal's structure or ground state is in some doubt; see the notes after the results.", "structure": {"cell": {"a": 9.124, "b": 5.721, "c": 5.529, "beta": 125.82}, "sites": [["Tl", "4e", 0, 0.2331, 0.25], ["Mn", "4c", 0.25, 0.25, 0], ["O", "4e", 0, 0.8475, 0.25], ["O", "8f", 0.2078, 0.4142, 0.2586]], "relaxed_in": "r²SCAN+U (U = 1.7 eV on Mn)", "starting_structure": "a calculated one from the Open Quantum Materials Database"}, "values": {"band_gap_eV": 1.22, "gap_type": "indirect", "least_direct_gap_eV": 1.38, "band_gap_with_spin_orbit_eV": 1.23, "sizes_of_the_largest_moments_within_atomic_spheres_μB": {"Mn": 3.34}}, "ground_state": {"method": "r²SCAN+U", "program": "dft", "energy_above_hull_meV_per_atom": 58, "band_gap_eV": 0.32, "band_gap_with_spin_orbit_eV": 0.33, "magnetic_order": "antiferromagnetic"}, "notes_on_the_results": {"notes": ["The gap with spin–orbit coupling is HSE06's, plus the 0.01 eV that the coupling adds to the gap in r²SCAN+U on this structure.", "The coupling changes the ground state's gap by at most a third, and on average narrows its direct gaps by under a third of the least one, so the bands are taken not to be inverted by it.", "The remaining notes are on the crystal's structure and ground state.", "The crystal's relaxation began in space group R-3c with 10 atoms in the primitive cell, and didn't keep that symmetry.", "Against the structure on which the magnetic orders were first compared, the lowest one's relaxation strains the crystal by up to 5.2% and shifts atoms by up to 0.20 Å."]}, "run_times": {"this_property": ["HSE06 single point with band energies (20 atoms, 36 k-points, bands at 5 k-points, spin-polarised): 53 s on 16 vCPUs (Intel Xeon)."]}}